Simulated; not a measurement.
{"formula": "DyAgSe2", "space_group": "I4_1md", "property": "phonon spectrum", "method": {"name": "harmonic phonons by finite displacements in r²SCAN", "program": "Our DFT code for the forces and phonopy 4.13 for the interpolation, with our own scripts for the force constants and sums", "known_error": "In our tests of r²SCAN, 11 of 136 crystals with a measured structure had an imaginary mode, and in 7 crystals whose lowest mode was at 20i to 73i cm⁻¹, VASP's lay within 9 cm⁻¹ of it."}, "notes": ["The force constants are from frozen waves at 4 distinct wavevectors, on a superlattice that is at least 11 Å across.", "The LO–TO splitting is from Born charges and ε∞ found by perturbation theory in our DFT code with r²SCAN.", "The optical frequencies at Γ are without the shift of the longitudinal modes.", "The zone's boundary is listed only where a wave doubles the cell.", "The dispersion's lines are in the reciprocal axes of the conventional cell, and run from Γ up to the wave that doubles the primitive cell. A point with * is interpolated, which is least sure for the lowest branches, and can make a real mode imaginary. At ζ = 0 the longitudinal modes have their shift for that direction.", "A negative frequency is an imaginary one.", "Wavevectors q are in the reciprocal axes of the conventional cell.", "Our tests of these vibrations against measurement had no crystal with a partly filled 4f shell in the core.", "The remaining notes are on the crystal's structure and ground state.", "A real form can lie above another if it is made at high pressure or temperature. DFT can also misrank two forms, as r²SCAN puts rutile above anatase, and hcp Co above bcc.", "Dy is calculated as trivalent, with its 4f electrons held in the core, so their moment and levels are left out. Its PAW file is pslibrary's, regenerated with an added f projector that was set by agreement with VASP.", "r²SCAN puts Cu's and Ag's filled d levels too high, so such a compound's gap is typically 0.6 to 1.1 eV too narrow, and can close."], "caution": "Some of these results are doubtful; see the notes after them.", "structure": {"cell": {"a": 5.655, "c": 12.314}, "sites": [["Ag", "4a", 0, 0, 0], ["Dy", "4a", 0, 0, 0.4644], ["Se", "4a", 0, 0, 0.2303], ["Se", "4a", 0, 0, 0.6951]], "relaxed_in": "r²SCAN", "starting_structure": "a calculated one from the Materials Project"}, "values": {"has_imaginary_modes": true, "most_imaginary_frequency_cm-1": -51, "most_imaginary_at": "q = (1/2, 1/2, 0)", "highest_frequency_cm-1": 218, "optical_frequencies_at_gamma_cm-1": [-20, -20, 4, 4, 43, 47, 53, 53, 89, 89, 90, 108, 108, 130, 141, 145, 161, 172, 172, 186, 186], "highest_longitudinal_frequency_at_gamma_cm-1": 218, "frequencies_at_zone_boundary_cm-1": {"q = (1/2, 1/2, 0)": [-51, -51, 36, 36, 45, 45, 65, 65, 68, 68, 115, 115, 117, 117, 125, 125, 144, 144, 154, 154, 166, 166, 206, 206], "q = (0, 0, 1)": [-21, -21, -6, -6, 26, 26, 36, 36, 52, 52, 71, 71, 89, 89, 109, 109, 143, 143, 167, 167, 169, 169, 188, 188], "q = (1/2, 0, 1/2)": [-11, 22, 30, 32, 36, 48, 55, 56, 68, 80, 91, 98, 102, 112, 117, 119, 137, 142, 151, 156, 168, 184, 194, 198]}, "dispersion_cm-1": {"(ζ, 0, 0)": {"ζ = 0": [-20, -20, 0, 0, 0, 5, 5, 43, 47, 53, 53, 89, 90, 98, 108, 128, 130, 141, 145, 161, 172, 186, 186, 218], "ζ = 1/4*": [-16, 16, 22, 22, 28, 39, 47, 50, 55, 64, 88, 94, 95, 100, 114, 118, 134, 143, 145, 159, 171, 185, 189, 211], "ζ = 1/2*": [-11, 21, 31, 32, 39, 44, 56, 58, 68, 79, 92, 98, 102, 111, 119, 119, 139, 144, 145, 157, 168, 184, 193, 198], "ζ = 3/4*": [-17, 14, 30, 30, 33, 37, 46, 55, 58, 67, 80, 89, 96, 98, 105, 114, 141, 144, 150, 159, 168, 186, 189, 194], "ζ = 1": [-21, -21, -6, -6, 26, 26, 36, 36, 52, 52, 71, 71, 89, 89, 109, 109, 143, 143, 167, 167, 169, 169, 188, 188]}, "(ζ, ζ, 0)": {"ζ = 0": [-20, -20, 0, 0, 0, 5, 5, 43, 47, 53, 53, 89, 90, 98, 108, 128, 130, 141, 145, 161, 172, 186, 186, 218], "ζ = 1/8*": [-11, 5, 16, 21, 25, 34, 41, 43, 47, 65, 68, 88, 92, 95, 112, 126, 132, 144, 144, 159, 171, 184, 189, 216], "ζ = 1/4*": [12, 19, 28, 34, 42, 45, 50, 59, 77, 78, 82, 89, 94, 97, 121, 124, 138, 142, 148, 156, 168, 179, 196, 212], "ζ = 3/8*": [-32, -31, 34, 38, 42, 47, 57, 65, 68, 70, 103, 109, 110, 112, 123, 125, 141, 146, 149, 155, 166, 172, 202, 209], "ζ = 1/2": [-51, -51, 36, 36, 45, 45, 65, 65, 68, 68, 115, 115, 117, 117, 125, 125, 144, 144, 154, 154, 166, 166, 206, 206]}, "(0, 0, ζ)": {"ζ = 0": [-20, -20, 0, 0, 0, 5, 5, 43, 51, 53, 53, 89, 89, 90, 108, 108, 141, 145, 161, 172, 172, 186, 186, 189], "ζ = 1/4*": [-21, -21, 3, 3, 10, 10, 23, 42, 50, 53, 53, 87, 89, 89, 109, 109, 141, 148, 160, 172, 172, 186, 186, 187], "ζ = 1/2*": [-21, -21, -4, -4, 18, 18, 39, 39, 50, 53, 53, 81, 89, 89, 109, 109, 140, 152, 158, 171, 171, 181, 187, 187], "ζ = 3/4*": [-21, -21, -6, -6, 24, 24, 37, 38, 53, 53, 62, 76, 89, 89, 109, 109, 141, 148, 161, 169, 169, 174, 187, 187], "ζ = 11/12*": [-21, -21, -6, -6, 26, 26, 36, 37, 52, 52, 69, 73, 89, 89, 109, 109, 142, 145, 165, 169, 169, 169, 187, 187], "ζ = 1": [-21, -21, -6, -6, 26, 26, 36, 36, 52, 52, 71, 71, 89, 89, 109, 109, 143, 143, 167, 167, 169, 169, 188, 188]}}, "density_of_states": {"bin_width_cm-1": 20, "percent_of_modes": [4, 12, 12, 10, 9, 12, 7, 13, 7, 6, 4], "percent_imaginary": 3.6}, "mean_frequency_cm-1": null, "zero_point_energy_meV_per_atom": null, "vibrational_entropy_J_per_K_mol_atoms": null, "isochoric_heat_capacity_J_per_K_mol_atoms": null}, "ground_state": {"method": "r²SCAN", "program": "our DFT code", "energy_above_hull_meV_per_atom": 37, "magnetic_order_without_4f_moments": "none"}, "notes_on_the_results": {"notes": ["There are imaginary modes at 4 of the 4 wavevectors that were calculated. The lowest calculated mode is 51i cm⁻¹ at q = (1/2, 1/2, 0). It has 96% of its kinetic energy on Se, and moves the atoms mostly perpendicular to c. Se moves furthest. So the crystal would distort at 0 K, unless zero-point motion prevents it. Heat can make such a structure stable, which harmonic phonons can't show.", "The sums over the modes don't count as values, since they need every mode to be real. With every imaginary mode, which is 3.6% of all, taken as a real one of the same size, the sums over the zone give a mean frequency of 99 cm⁻¹, a zero-point energy of 18.4 meV per atom, and at 298 K an entropy of 49.7 and a heat capacity of 24.3 J/(K·mol of atoms).", "The remaining notes are on the crystal's structure and ground state.", "The crystal lies 37 meV per atom above another structure of this formula, one built by analogy with a form of DyAgTe₂, in space group P-42_1m."]}, "run_times": {"this_property": ["Our DFT code, r²SCAN single point, 11 runs (8 atoms, 128 k-points): 28 to 70 s each on 4 vCPUs (Intel Xeon), summing to 11 min.", "Our DFT code, r²SCAN single point, 26 runs (16 atoms, 64 k-points): 21 to 92 s each on 16 vCPUs, summing to 15 min.", "Our DFT code, r²SCAN DFPT permittivity and Born charges with their ground state (8 atoms, 75 k-points, 144-point k-mesh for the field's response in a reduced basis): 8.1 min on 4 vCPUs (Intel Xeon).", "Our DFT code, r²SCAN DFPT permittivity and Born charges with their ground state (8 atoms, 288 k-points, 1,152-point k-mesh for the field's response in a reduced basis): 4.7 min on 16 vCPUs (Intel Xeon).", "phonopy, phonon spectrum and thermal properties from given force constants (8 atoms): 3 s on 4 vCPUs (Intel Xeon).", "phonopy, phonon density of states from given force constants (8 atoms): 2 s on 4 vCPUs (Intel Xeon).", "phonopy, phonon dispersion from given force constants (8 atoms): 2 s on 4 vCPUs (Intel Xeon).", "Together these used 6.6 vCPU-hours."]}}